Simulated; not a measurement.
{"formula": "BaCF", "space_group": "C2/m", "property": "lattice thermal conductivity", "of": {"temperature_K": 600}, "method": {"name": "the phonons' Boltzmann equation with three-phonon, four-phonon and isotope scattering, and wave-like tunnelling between branches, on forces from r²SCAN", "program": "The DFT code, phono3py 4.13 and FourPhonon 1.3, with our own scripts for the force constants", "known_error": "In our tests near 300 K, some in PBEsol, crystals that were too anharmonic for this method or had imaginary modes came out at 0.3 to 4 times the measured value."}, "notes": ["The crystal is taken as perfectly ordered, and any mixing of its elements on one kind of site, as in a solid solution, would usually lower the conductivity, and greatly if their masses differ widely.", "Wavevectors q are in the reciprocal axes of the conventional cell.", "The remaining notes are on the crystal's structure and ground state.", "The gap in r²SCAN is typically 20 to 30% too narrow, by our tests."], "caution": "Some of these results are doubtful; see the notes after them.", "values": {"conductivity_W_per_m_K": null}, "structure": {"cell": {"a": 7.715, "b": 4.382, "c": 7.659, "beta": 94.78}, "sites": [["Ba", "4i", 0.1488, 0, 0.2665], ["C", "4i", 0.4602, 0, 0.068], ["F", "4i", 0.176, 0, 0.6139]], "relaxed_in": "r²SCAN", "starting_structure": "a calculated one from the Alexandria database"}, "ground_state": {"method": "r²SCAN", "program": "dft", "energy_above_hull_meV_per_atom": 28, "magnetic_order": "none"}, "notes_on_the_results": {"notes": ["The conductivity isn't settled, since the calculation gives its phonons a mean width of 79.8% of their frequencies, counting none as over 100%, which is too wide for the method, whose limit is 8%. That width may be the method's error, since the crystal has stiff bonds, with phonons up to 1902 cm⁻¹, and where such bonds swing, as in a molecular ion, this method can overstate four-phonon scattering. Without four-phonon scattering, whose calculated rates are unsure once they are so high, the mean width would be 5.5%. The fitted force constants give no imaginary phonon.", "The solution itself came to 0.67 W/(m K), as a mean over directions. That and the figures below may be far off, and count as no values. In our tests, crystals that were too anharmonic mostly came out at 0.4 to 0.9 times their measured conductivities, but CuI at 4 times. The force constants were fitted to the forces in 244 randomly displaced supercells, with Born charges found by perturbation theory with r²SCAN.", "By direction, the solution came to 0.66 W/(m K) along a, 0.25 along b and 1.20 along c, and its principal values are 0.25, 0.26 and 1.50. The lowest lies along b.", "The heat capacity is 1.81 MJ/(m³ K). In displacements as large as classical thermal motion's, the cubic forces are 30% of the harmonic ones. The strongest bonds set that figure, which says little of a loosely held atom. Over all the modes, most of which carry little heat, the phonons' widths are on average 79.8% of their frequencies, and would be 5.5% without four-phonon scattering. Four-phonon collisions make 86% of the scattering of those that carry the heat.", "Half of the heat is carried by phonons below 75 cm⁻¹, and nine tenths below 128, in a spectrum that reaches 1902 and whose widest gap runs from 331 to 1901. Half is carried by free paths of over 0.39 nm, in modes that hold 3.0% of the heat capacity. Half is carried by phonons that are faster than 2.0 km/s, and half by those that live longer than 0.22 ps. These medians follow whichever modes still carry the heat, so more scattering can raise them. Those figures are of the mean over directions. In the worst one, half of the heat is carried by modes that hold 2.2% of the heat capacity, and the carriers' velocities have a median component that way of 1.4 km/s, and their lifetimes a median of 0.18 ps. In the best, those are 1.3%, 1.4 km/s and 0.22 ps.", "By frequency, in steps of 25 cm⁻¹ from zero, the shares of the heat are 16, 18, 16, 25, 13, 4, 1, 1, 0 and 0%, with 5% above 250. By branch, counted from the lowest at each wavevector, the first 6 carry 8, 24, 20, 15, 17 and 8%, and the other 12 together 8%.", "These are the 8 modes with the largest shares of the heat on this mesh of 2,430 wavevectors, each with its number of equivalent wavevectors, its frequency, speed and lifetime, and their joint share: branch 3 at q = (1/9, 0, 0), ×2, 20 cm⁻¹, 4.3 km/s, 3.4 ps, 3.7%; branch 2 at q = (1/9, 1/15, 0), ×4, 16 cm⁻¹, 2.3 km/s, 2.9 ps, 1.6%; branch 2 at q = (1/9, 0, 0), ×2, 11 cm⁻¹, 2.3 km/s, 4.6 ps, 1.4%; branch 3 at q = (0, 1/15, 0), ×2, 20 cm⁻¹, 4.0 km/s, 1.4 ps, 1.4%; branch 3 at q = (1/9, 1/15, 0), ×4, 29 cm⁻¹, 4.1 km/s, 0.74 ps, 1.3%; branch 3 at q = (0, 0, 1/9), ×2, 20 cm⁻¹, 4.2 km/s, 1.1 ps, 1.2%; branch 3 at q = (1/9, 0, −1/9), ×2, 31 cm⁻¹, 4.6 km/s, 0.73 ps, 0.8%; branch 2 at q = (0, 1/15, 0), ×2, 12 cm⁻¹, 2.4 km/s, 2.0 ps, 0.7%. The modes nearest Γ also stand for the longer waves that the mesh misses, so their shares, and those of the lowest frequencies, depend on the mesh. The four-phonon rates are sampled at random, so the lifetime and share of a mode that is scattered mostly that way can be far off.", "It would be the same with one isotope of each element, and the same by relaxation times, which treat every collision as resisting the flow. Tunnelling between modes gives 88% of it, or 0.59 W/(m K), which is left out of the shares of the heat above. In grains of 100 nm, whose walls scatter every phonon, it is 0.67 W/(m K), or 100% as much. That includes 0.59 W/(m K) of tunnelling, which was calculated again with the walls' scattering added to the modes' widths. Of the heat in those grains, tunnelling aside, half is carried below 75 cm⁻¹ and nine tenths below 129, and the lowest three branches carry 52%. With tunnelling, the conductivity within such a grain is 0.65 W/(m K) along a, 0.25 along b and 1.19 along c. Tunnelling isn't calculated again for the mean value with one isotope of each element, but is held at 0.59 W/(m K). No value is given without four-phonon scattering, since it came out over three times as high or unphysical, as can happen where a mode has almost no three-phonon decay on the mesh.", "By the fitted force constants, the lowest optical mode at Γ is 59 cm⁻¹, moving the atoms mostly along b, with 90% of its kinetic energy on Ba; and the lowest mode of the waves that double the cell, at q = (0, 0, 1/2), is 27 cm⁻¹, moving the atoms mostly along b, with 82% of its kinetic energy on Ba and 13% on F. Under 40 cm⁻¹ the fit can be off by tens of cm⁻¹, and can hide a weak instability. A mode can be low because its atoms are heavy, so these shares needn't show which atom is held most loosely.", "At 600 K its phonons are strongly damped. Heat then also shifts their frequencies, which is left out, and can change the value by a third or more. The widths and the four-phonon share may be too high, and the conductivity too low, since the crystal has stiff bonds, with phonons up to 1902 cm⁻¹, and where such bonds swing, as in a molecular ion, this method can overstate four-phonon scattering.", "A separate calculation of its harmonic spectrum, by frozen waves, found no imaginary mode at its own wavevectors."]}, "run_times": {"this_property": ["Drawing of randomly displaced supercells: 2 s on 4 vCPUs (AMD EPYC).", "r²SCAN single point, 248 runs: from 8 s (18 atoms, 2×2×2 k-mesh) to 28 s (30 atoms, 2×2×2 k-mesh) on 4 vCPUs (Intel Xeon), summing to 70 min.", "r²SCAN DFPT permittivity and Born charges with their ground state (6 atoms, 72 k-points, further k-points of its own for the field's response): 10 s on 16 vCPUs (Intel Xeon).", "phono3py and FourPhonon, phonon Boltzmann transport with three-phonon scattering and randomly sampled four-phonon processes, after a fit of force constants to given forces (6 atoms, 2,430 three-phonon q-points): 5.6 min on 16 vCPUs (Intel Xeon).", "Together these used 6.2 vCPU-hours."]}}